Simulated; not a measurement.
{"formula": "NiNb2O6", "space_group": "Pbcn", "property": "relaxed structure and ground state", "method": {"name": "rev-vdW-DF2", "program": "VASP 6.6.1", "in_general": "The crystal is relaxed with density functional theory in VASP, a plane-wave PAW code, using rev-vdW-DF2, a nonlocal van der Waals functional, with spin. DFT starts from a learned potential's guess (PET-MAD or PET-OMat) where that lies near the starting structure, and from the starting structure too where the guess goes far. A few collinear magnetic orders are tried wherever a moment survives, and the relaxation keeps the starting symmetry unless such an order lowers it. All this is at 0 K, for perfectly ordered crystals, without zero-point energy, spin–orbit coupling or a Hubbard U. VASP gives the energies, forces and stresses, and our own optimiser moves the atoms and the cell, with the stress corrected for the finite cutoff.", "caveats": ["This functional's exchange is a GGA's, which makes a magnetic insulator's gap far too narrow, or closes it. In our test rev-vdW-DF2 gave NiCl₂ 1.0 eV, where HSE06 gave 4.2."]}, "notes": ["This functional's exchange is a GGA's, which makes a magnetic insulator's gap far too narrow, or closes it. In our test rev-vdW-DF2 gave NiCl₂ 1.0 eV, where HSE06 gave 4.2."], "caution": "Some of these results are doubtful; see the notes after them.", "structure": {"cell": {"a": 14.006, "b": 5.693, "c": 5.031}, "sites": [["Ni", "4c", 0, 0.1507, 0.25], ["Nb", "8d", 0.1583, 0.3189, 0.7429], ["O", "8d", 0.0776, 0.115, 0.9132], ["O", "8d", 0.0929, 0.391, 0.417], ["O", "8d", 0.244, 0.3782, 0.0734]], "relaxed_in": "rev-vdW-DF2", "starting_structure": "a measured one from the Crystallography Open Database", "before_relaxation": {"space_group": "Pbcn", "cell": {"a": 14.032, "b": 5.687, "c": 5.033}, "sites": [["Ni", "4c", 0, 0.1554, 0.25], ["Nb", "8d", 0.1591, 0.319, 0.745], ["O", "8d", 0.079, 0.117, 0.912], ["O", "8d", 0.094, 0.391, 0.425], ["O", "8d", 0.243, 0.378, 0.078]]}}, "values": {"volume_Å3_per_atom": 11.14, "density_g_per_cm3": 5.64, "formation_energy_eV_per_atom": -2.38, "band_gap_eV": 1.23, "least_direct_gap_eV": 1.28, "magnetic_order": "antiferromagnetic", "net_spin_moment_μB_per_formula_unit": 0.0, "largest_atomic_spin_moment_μB": 1.51}, "measured": ["Measured at an unlisted temperature: a = 14.032 Å, b = 5.687 Å and c = 5.033 Å (Wichmann and Müller-Buschbaum, Zeitschrift für anorganische und allgemeine Chemie, 1983; COD 2002316). The relaxed volume is 0.1% smaller. In the measured cell, the relaxed fractional coordinates put every atom within 0.05 Å of its measured place."], "notes_on_the_results": {"notes": ["Relaxed NiNb₂O₆: space group Pbcn, 36 atoms in the primitive cell, 11.14 Å³ per atom, 5.64 g/cm³", "Neighbours: Ni has 6 O (2 at 2.02, 2 at 2.04 and 2 at 2.07 Å) [NiO₆ octahedron, angles 83 to 97°]. Nb has 6 O at 1.83 to 2.27 Å [NbO₆ octahedron, uneven bonds, angles 77 to 106°]. O1 has 1 Nb at 1.83 Å and 2 Ni at 2.02 and 2.04 Å. O2 has 2 Nb at 1.92 and 2.08 Å and 1 Ni at 2.07 Å. O3 has 3 Nb (1 at 1.96, 1 at 2.08 and 1 at 2.27 Å). The shortest Ni–Ni distance is 3.04 Å, Nb–Nb 3.25 Å and Ni–Nb 3.46 Å.", "Formation energy: −2.380 eV per atom, from ferromagnetic fcc Ni (space group Fm-3m), bcc Nb (space group Im-3m) and O₂ molecules.", "Magnetism: undecided, since the lowest states are too close to rank with confidence. One has a net moment of 2.0 μB per formula unit, and the results here are for another, which is antiferromagnetic, with no net moment. Spins are parallel out to 5.69 Å, and opposed in all of the Ni–Ni pairs at 7.53 Å and in all at 7.56 Å. The spins form alternating (100) layers, 7.0 Å apart. The moments within atomic spheres, whose radii are about 0.4 of each atom's shortest bond and so grow with it, are Ni ±1.51, O1 ±0.09, O2 ±0.04 μB.", "No state is clearly lower than this one, of those found from 12 collinear starts. On the structure relaxed from parallel spins, rougher runs with fewer k-points give the states these energies in meV per Ni, by the share of Ni–Ni pairs that are opposed: none at 3.04 Å, all at 4.71 Å, none at 5.03 Å and half at 7.53 Å, −2.2; none at 3.04 Å, none at 4.71 Å, none at 5.03 Å and half at 7.53 Å, −0.6; parallel, 0; this order (none at 3.04 Å, none at 4.71 Å, none at 5.03 Å and all at 7.53 Å), +0.5; all at 3.04 Å, all at 4.71 Å, none at 5.03 Å and half at 7.53 Å, +3.4. With the full k-points, and relaxed only where that promised a gain, this state lies 0.2 meV per Ni below parallel spins. Relaxing this order promised next to no gain, so its structure is the one to which the parallel start relaxed. The gap depends on the order: in rev-vdW-DF2 and on the same k-points, the other state, with a net moment of 2.0 μB per formula unit, has a gap that is 0.06 eV narrower. The list leaves out further states, from +1.7 up.", "Band gap (rev-vdW-DF2): 1.23 eV, indirect, from a point near k = (0.08, 0, 0.3) to Γ. The least direct gap is 1.28 eV, at a point near k = (0.2, 0, 0.25). Here k is in the reciprocal axes of the conventional cell."]}, "run_times": {"this_calculation": ["The learned potential PET-OMat, first guess at the structure, which DFT may not use (36 atoms): 10 s on 4 vCPUs (AMD EPYC).", "VASP, rev-vdW-DF2 single point, 21 runs: from 1.9 min (36 atoms, 12 k-points, spin-polarised, light settings) to 72 min (72 atoms, 36 k-points, spin-polarised) on 32 vCPUs, summing to 4.7 h.", "The learned potential PET-OMat, finite-difference Hessian to precondition DFT's relaxation (36 atoms): 10 s on 4 vCPUs (AMD EPYC).", "VASP, rev-vdW-DF2 relaxation (36 atoms, 12 k-points, spin-polarised, 5 steps): 24 min on 32 vCPUs (AMD EPYC).", "VASP, rev-vdW-DF2 single point with band energies (36 atoms, 72 k-points, bands at 108 k-points, spin-polarised): 50 min on 32 vCPUs (Intel Xeon).", "Together these used 189 vCPU-hours."]}}